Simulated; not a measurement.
{"formula": "ScHfFe2", "space_group": "Fm-3m", "property": "orbital make-up of the electronic states", "method": {"name": "r²SCAN, with Löwdin's projections of the states", "program": "our DFT code", "known_error": "In our tests on 61 crystals, our DFT code and VASP agreed within 0.05 eV on a centre and 1 point on a share nine times in ten, but another choice of orbitals often changes a share by 10 to 60% of itself, and typically moves a centre by 0.1 eV, or by 0.3 for an early metal's d and 0.7 for a metal's p."}, "notes": ["Our DFT code projects the states on free atoms' orbitals, made orthogonal by Löwdin's method, and our own script averages over energy, so counts and shares are approximate.", "A shell's centre is the mean energy of the middle 80% of its filled states, over all its element's atoms, and its marks are the means around their 10% and 90% points. Its count includes its share of the bonds, so a formally empty shell has one too.", "Energies are from the Fermi level, and states are counted down to −12 eV, or −17 for Sc 3d and Hf 5d. A shell may have gaps between its marks, so its centre is a mean and needn't be a level. Weight in a distant band can pull a mark far out, and the centre too.", "Densities of states are of both spins, and are converged to about 5%, except beside narrow peaks and in dips. Those at the Fermi level are averaged over about 0.1 eV, so beside a steep edge they take in its tail.", "The rest of the states lies in shells that aren't named, such as most elements' outer s, or in no orbital, as between the atoms. Most metals' empty p shells aren't projected on, so their neighbours' counts and shares take in part of that weight.", "The d shell of Sc is wide enough to take in part of the neighbours' states, so its weight in the filled states and at the Fermi level can be too high.", "These states are calculated without spin–orbit coupling, which would split Hf 5d.", "The remaining notes are on the crystal's structure and ground state.", "r²SCAN puts the magnetic metals Cr, Fe and Co too low in energy beside many of their compounds, so one that has been made can seem unstable, most of all where that element is among its competing phases.", "r²SCAN can give a metal moments that are too large, or that the real one lacks, and can choose the wrong order."], "caution": "The crystal's structure or ground state is in some doubt; see the notes after the results.", "structure": {"cell": {"a": 6.343}, "sites": [["Sc", "4a", 0, 0, 0], ["Hf", "4b", 0.5, 0.5, 0.5], ["Fe", "8c", 0.25, 0.25, 0.25]], "relaxed_in": "r²SCAN", "starting_structure": "a calculated one from the Alexandria database"}, "values": {"filled_shells": {"Sc 3d": {"electrons_per_atom": 2.0, "centre_eV": -1.78, "lower_mark_eV": -3.6, "upper_mark_eV": -0.4}, "Hf 5d": {"electrons_per_atom": 3.3, "centre_eV": -1.9, "lower_mark_eV": -3.5, "upper_mark_eV": -0.5}, "Fe 3d": {"electrons_per_atom": 6.9, "centre_eV": -1.76, "lower_mark_eV": -3.1, "upper_mark_eV": -0.4}}, "states_at_the_fermi_level_per_eV_per_atom": 1.15, "mean_states_per_eV_per_atom_in_ranges_from_the_fermi_level": {"−1.5 to 0 eV": 1.46, "−0.3 to 0 eV": 1.27, "0 to 0.3 eV": 0.93, "0 to 1.5 eV": 0.73}, "shares_at_the_fermi_level_percent": {"Fe 3d": 72, "Hf 5d": 10, "Sc 3d": 9, "the rest": 9}, "states_at_the_fermi_level_per_eV_per_atom_of_its_element": {"Sc 3d": 0.41, "Hf 5d": 0.44, "Fe 3d": 1.66}}, "ground_state": {"method": "r²SCAN", "program": "our DFT code", "energy_above_hull_meV_per_atom": 214, "magnetic_order": "antiferromagnetic"}, "notes_on_the_results": {"notes": ["Within 1.5 eV of the Fermi level the density of states, per eV and atom and averaged over about 0.1 eV, is highest (2.16) at −0.95 eV. It stays above half of that from −1.38 to +0.13 eV. Within 1.5 eV of the Fermi level it is lowest (0.48) at +0.40 eV.", "The remaining notes are on the crystal's structure and ground state.", "In its magnetic order, a distortion strains the crystal by up to 0.3%, which is averaged out in the structure that is given."]}, "run_times": {"this_property": ["Our DFT code, r²SCAN single point with density of states (8 atoms, 384 k-points, 2,475-point k-mesh for the density of states, spin-polarised): 26 s on 16 vCPUs (AMD EPYC)."]}}